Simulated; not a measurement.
{"title": "On fluorinated rutile SnO₂(110), with 9.3 F per nm², one Sn atom takes 3 C₂H₅ in exchange for the surface's halide", "sort": "ligand exchange", "process": "A model of a step in thermal atomic layer etching. Materials and reagents are varied systematically, so this pair needn't be a known or workable etch.", "surface": "fluorinated rutile SnO₂(110), with 9.3 F per nm². The reacting atom is one of the top Sn atoms, chosen for its bonds to F. It starts with 5 O and 1 F as neighbours, of which 1 F is terminal.", "notation": "Each energy is that of its equation's right side less the left, so it's negative where energy is released. What isn't in square brackets is a gas.", "series": [{"series": "On fluorides and fluorinated surfaces, a metal atom takes 3 C₂H₅ in exchange for the surface's halide", "what_changes": "the surface", "here": "fluorinated rutile SnO₂(110), with 9.3 F per nm²"}, {"series": "On fluorinated rutile SnO₂(110), with 9.3 F per nm², one Sn atom takes 3 of an anionic ligand in exchange for the surface's halide", "what_changes": "the ligand", "here": "C₂H₅"}, {"series": "On fluorinated rutile SnO₂(110), with 9.3 F per nm², one Sn atom takes one C₂H₅ after another", "what_changes": "their number", "here": 3}], "method": {"slab": "The slab was cut from the bulk crystal, with 4 trilayers, of which the lowest 2 are held. Some of the top layer's O were each exchanged for two F, at places that were sought with the learned potential PET-MAD and ranked in r²SCAN+rVV10. Its back has the same ending, which is held too. For this record DFT relaxed all but the 78 held atoms of the slab's 156 (Sn₄₈O₈₄F₂₄), in a periodic cell of 11.71 by 11.71 Å at 70° (1.29 nm²) that is 35 Å high.", "dft": "Plane-wave PAW DFT in our DFT code, with a cutoff of 570 eV (around which the plane waves fade out), the Γ point alone, Gaussian smearing of 0.02 eV and a dipole correction. Each gas is one molecule in a box, at the same cutoff. Structures were converged on r²SCAN+rVV10's own forces, to 0.03 eV/Å unless a doubt says otherwise, by our optimiser, in which a learned potential only chooses the next point. Each energy is then a single point with a search for lower electronic states, magnetic ones included. The values in HSE06-D3(BJ), rev-vdW-DF2, RPBE and ωB97M-V are such single points on r²SCAN+rVV10's structures, and not those methods' own minima or saddles. RPBE has no dispersion term, so can put a state that dispersion binds, as it does a large adsorbed molecule, far too high.", "search": "Each changed surface was searched with the potential PET-MAD-S 1.6, learned from r²SCAN without spin, with D3(BJ) added, in 480 to 768 relaxations from random starts, short hot dynamics, ligands placed anew and hops of anions. Only forms in which every ligand is whole and bonded to the reacting atom, and no other metal atom has moved by over 1.6 Å, were counted. Those counts include a deeper search, from new starts and with more moves of anions, for the surface with 2 C₂H₅ on its Sn atom and 2 F fewer, the surface with 3 C₂H₅ on its Sn atom and 3 F fewer and the surface without its Sn atom and 4 F. The vacancy was also searched without the limit on moves, which gained 0.1 eV at most. More starts were then made from these states' forms and their relatives' (with other ligands, or more or fewer, on this slab or a like one), and most were first relaxed and ranked with a second learned potential. Such a start led DFT to the given form of [the surface with 2 C₂H₅ on its Sn atom and 2 F fewer] and [the surface with 3 C₂H₅ on its Sn atom and 3 F fewer]. This record's counts and times leave out that ranking, and the starts that weren't kept. Molecules' shapes and spins were searched with the learned potential OrbMol-v2. DFT relaxed the lowest one or few of each, and its own lowest is given. A lower form may exist."}, "known_errors": ["This sort missed our check against the temperatures at which chlorosilanes and TiCl₄ begin to etch fluoride powders, which tests only an order. Over 17 cases, the energy of an atom's whole removal from one flat face in r²SCAN+rVV10 put 28 of 38 like pairs (74%) in the measured order, where the mark was 75% and chance gives 50%. Those cases rest on seven slabs, and no other ligand or sort of surface was tested.", "A search with twice the effort and another seed led DFT to a form of one of the changed surfaces over 0.1 eV lower in 11 of 46 repeated cases (by up to 1.33 eV). Those repeats were made without any deeper search. On halides, slabs with 1.5 to 2.1 times the atoms changed 12 cases' energies by 0.076 eV on average (2.1% of their mean size), and by at most 0.22. VASP, on the same structures and where it found the same total moments, changed 26 cases' energies by 0.035 eV on average (1.3% of their mean size), and by at most 0.18. A finer k-mesh changed 24 cases' energies by 0.007 eV on average (0.2% of their mean size), and by at most 0.08.", "With two or more ligands on the atom, one search alone can miss a far lower form. ", "Molecules and crystals passed our check of the changes between like cases, against measured or tabulated enthalpies, which include the vibrations that these energies lack. r²SCAN+rVV10's mean errors, with their shares of the enthalpies' mean size, were 0.17 eV (5%) for 19 sublimations of halides, 0.10 eV (9%) for 13 gaseous dimers and adducts, 0.31 eV (33%) for 9 gas reactions that each exchange two to four F for Cl (half of it from InF₃ alone) and 0.33 eV (35%) for 4 reactions that form gaseous acetylacetonates. In the first two groups its values mostly lie above the enthalpies. On r²SCAN+rVV10's structures the four shares were 4, 8, 50 and 52% in HSE06-D3(BJ); 11, 10, 39 and 46% in rev-vdW-DF2; 43, 42, 41 and 53% in RPBE; 4, 5, 35 and 24% in ωB97M-V.", "Energies are electronic ones, extrapolated to no smearing, with no zero-point, thermal or entropy terms and no spin–orbit coupling. They hold for this slab and coverage, and the slab's size wasn't varied for this case.", "These are differences between minima. No barrier was calculated, nor any decomposition of the ligands, and each gas is the one written molecule, though some would condense or form larger ones."], "doubts": ["Binding on this face changes with the number of layers. On the bare slab, split water is bound about 0.1 eV (6%) more weakly than with five or six."], "values": [{"quantity": "energy to take up the last ligand from its acid", "definition": "[the surface with 2 C₂H₅ on its Sn atom and 2 F fewer] + C₂H₆ → [the surface with 3 C₂H₅ on its Sn atom and 3 F fewer] + HF", "eV": {"r²SCAN+rVV10": 2.02, "HSE06-D3(BJ)": 1.73, "rev-vdW-DF2": 1.72, "RPBE": 1.65, "ωB97M-V": 1.9}, "agreement": "The 4 methods with dispersion agree on the sign, and span 0.30 eV, or 15% of r²SCAN+rVV10's value. RPBE, without dispersion, has the same sign as r²SCAN+rVV10."}, {"quantity": "energy for the atom to leave with its ligands", "definition": "[the surface with 3 C₂H₅ on its Sn atom and 3 F fewer] → [the surface without its Sn atom and 4 F] + SnF(C₂H₅)₃", "eV": {"r²SCAN+rVV10": 2.75, "HSE06-D3(BJ)": 2.86, "rev-vdW-DF2": 2.27, "RPBE": 0.67, "ωB97M-V": 2.83}, "agreement": "The 4 methods with dispersion agree on the sign, and span 0.59 eV, or 21% of r²SCAN+rVV10's value. RPBE, without dispersion, has the same sign as r²SCAN+rVV10."}, {"quantity": "energy for the atom to leave as its plain halide", "definition": "[the starting surface] → [the surface without its Sn atom and 4 F] + SnF₄", "eV": {"r²SCAN+rVV10": 5.96, "HSE06-D3(BJ)": 5.73, "rev-vdW-DF2": 4.69, "RPBE": 2.67, "ωB97M-V": 5.98}, "agreement": "The 4 methods with dispersion agree on the sign, and span 1.29 eV, or 22% of r²SCAN+rVV10's value. RPBE, without dispersion, has the same sign as r²SCAN+rVV10."}, {"quantity": "energy of the whole removal from this site", "definition": "[the starting surface] + 3 C₂H₆ → [the surface without its Sn atom and 4 F] + SnF(C₂H₅)₃ + 3 HF", "eV": {"r²SCAN+rVV10": 8.19, "HSE06-D3(BJ)": 7.53, "rev-vdW-DF2": 6.66, "RPBE": 4.92, "ωB97M-V": 7.95}, "agreement": "The 4 methods with dispersion agree on the sign, and span 1.53 eV, or 19% of r²SCAN+rVV10's value. RPBE, without dispersion, has the same sign as r²SCAN+rVV10."}, {"quantity": "energy to take up the last ligand from another reagent", "definition": "[the surface with 2 C₂H₅ on its Sn atom and 2 F fewer] + Zn(C₂H₅)₂ → [the surface with 3 C₂H₅ on its Sn atom and 3 F fewer] + ZnF(C₂H₅)", "eV": {"r²SCAN+rVV10": 0.7, "HSE06-D3(BJ)": 0.51, "rev-vdW-DF2": 0.46, "RPBE": 0.37, "ωB97M-V": 0.64}, "agreement": "The 4 methods with dispersion agree on the sign, and span 0.24 eV, or 34% of r²SCAN+rVV10's value. RPBE, without dispersion, has the same sign as r²SCAN+rVV10."}, {"quantity": "energy of the whole removal from this site by that reagent", "definition": "[the starting surface] + 3 Zn(C₂H₅)₂ → [the surface without its Sn atom and 4 F] + SnF(C₂H₅)₃ + 3 ZnF(C₂H₅)", "eV": {"r²SCAN+rVV10": 4.23, "HSE06-D3(BJ)": 3.88, "rev-vdW-DF2": 2.86, "RPBE": 1.07, "ωB97M-V": 4.16}, "agreement": "The 4 methods with dispersion agree on the sign, and span 1.37 eV, or 32% of r²SCAN+rVV10's value. RPBE, without dispersion, has the same sign as r²SCAN+rVV10."}], "notes": ["In the search for the surface with 2 C₂H₅ on its Sn atom and 2 F fewer, the learned potential met a form 2.96 eV below the given one, in which a ligand broke up or bonded to another atom than a metal's, and which DFT didn't calculate. That form was passed over, so the state may be metastable.", "With 2 C₂H₅, 2 of the surface's own O have changed site. That state's energy includes this, on which the methods can differ much.", "With 2 C₂H₅, the Sn atom has moved 2.8 Å from its site, and is already partly removed.", "In the search for the surface with 3 C₂H₅ on its Sn atom and 3 F fewer, the learned potential met a form 2.25 eV below the given one, in which a ligand broke up or bonded to another atom than a metal's, and which DFT didn't calculate. That form was passed over, so the state may be metastable.", "With 3 C₂H₅, 2 of the surface's own O have changed site. That state's energy includes this, on which the methods can differ much.", "With 3 C₂H₅, the Sn atom has moved 5.2 Å from its site, and is already partly removed."], "states": {"about": "All of these are r²SCAN+rVV10's, unless a key names another method. An atom's number is its place in the cell, and a bonded neighbour is any atom within about 1.3 times the sum of the covalent radii. A slab's gap and edges are those of the whole thin slab at its k-points, surface states and underside included, so they aren't the material's own. Where a molecule has no bound empty level, its LUMO is a state of its box. The dipole is the whole cell's, and is positive where its positive end is on top. Numbers differ from state to state. Positions are those of the reacting atom, its ligands and their bonded neighbours, or of the atoms around a vacancy, with the vacuum along +z.", "each": [{"state": "the starting surface", "formula": "Sn₄₈O₈₄F₂₄", "bonded_neighbours_Å": {"Sn139": "F151 1.90, O109 2.09, O123 2.09, O131 2.09, O127 2.09, O121 2.09"}, "bonds_that_tie_it_to_the_surface_Å": {"Sn139": [2.09, 2.09, 2.09, 2.09, 2.09]}, "bader_charges_e": {"Sn139": 2.65}, "gap_eV": {"r²SCAN+rVV10": 2.17, "HSE06-D3(BJ)": 3.29}, "band_edges_from_the_vacuum_eV": {"r²SCAN+rVV10": {"highest_filled": -9.93, "lowest_empty": -7.76}, "HSE06-D3(BJ)": {"highest_filled": -10.93, "lowest_empty": -7.64}}, "dipole_e_Å": -0.01, "positions_Å": "O109 7.16 0.92 16.07; O121 9.24 0.74 18.04; O123 6.62 -1.09 18.04; O127 5.08 1.10 18.04; O131 7.70 2.94 18.04; Sn139 7.16 0.92 18.15; F151 7.16 0.92 20.05"}, {"state": "the surface with 2 C₂H₅ on its Sn atom and 2 F fewer", "formula": "Sn₄₈C₄H₁₀O₈₄F₂₂", "other_starts_relaxed_by_dft_lie_higher_by_eV": [0.5, 0.51, 0.52, 0.55], "bonded_neighbours_Å": {"Sn139": "O127 2.11, O123 2.17, C155 2.13, C162 2.15, F150 2.41"}, "bonds_that_tie_it_to_the_surface_Å": {"Sn139": [2.11, 2.17, 2.41]}, "ligands'_bonds_to_metal_atoms_Å": ["C₂H₅: C155–Sn139 2.13", "C₂H₅: C162–Sn139 2.15"], "rise_from_its_starting_place_Å": 2.16, "bader_charges_e": {"Sn139": 1.89, "C155": -0.34, "C162": -0.34, "sum over the ligands": -0.36}, "gap_eV": {"r²SCAN+rVV10": 1.52, "HSE06-D3(BJ)": 2.23}, "dipole_e_Å": 1.47}, {"state": "the surface with 3 C₂H₅ on its Sn atom and 3 F fewer", "formula": "Sn₄₈C₆H₁₅O₈₄F₂₁", "other_starts_relaxed_by_dft_lie_higher_by_eV": [0.27, 0.28, 0.3, 0.35, 0.38, 0.77, 1.0], "bonded_neighbours_Å": {"Sn139": "O127 2.09, C161 2.15, C154 2.15, C168 2.19"}, "bonds_that_tie_it_to_the_surface_Å": {"Sn139": [2.09]}, "ligands'_bonds_to_metal_atoms_Å": ["C₂H₅: C154–Sn139 2.15", "C₂H₅: C161–Sn139 2.15", "C₂H₅: C168–Sn139 2.19"], "rise_from_its_starting_place_Å": 3.18, "bader_charges_e": {"Sn139": 1.69, "C154": -0.35, "C161": -0.37, "C168": -0.4, "sum over the ligands": -0.81}, "gap_eV": {"r²SCAN+rVV10": 1.39, "HSE06-D3(BJ)": 2.08}, "band_edges_from_the_vacuum_eV": {"r²SCAN+rVV10": {"highest_filled": -6.62, "lowest_empty": -5.23}, "HSE06-D3(BJ)": {"highest_filled": -7.15, "lowest_empty": -5.07}}, "dipole_e_Å": 1.83, "positions_Å": "O127 2.65 1.84 19.36; Sn139 3.08 1.26 21.33; C154 1.16 0.67 22.10; C155 0.07 1.71 21.87; H156 0.91 -0.29 21.64; H157 1.31 0.49 23.17; H158 -0.04 1.97 20.82; H159 -0.90 1.34 22.22; H160 0.27 2.65 22.40; C161 4.04 2.98 22.18; C162 3.06 4.11 22.49; H163 4.80 3.29 21.46; H164 4.56 2.62 23.07; H165 3.61 4.98 22.87; H166 2.52 4.44 21.60; H167 2.33 3.82 23.25; C168 4.38 -0.41 20.80; C169 4.95 -1.28 21.92; H170 3.68 -1.02 20.20; H171 5.18 0.06 20.22; H172 5.56 -0.68 22.60; H173 4.16 -1.76 22.49; H174 5.59 -2.07 21.51"}, {"state": "C₂H₆", "formula": "C₂H₆", "bonded_neighbours_Å": {"H1": "C2 1.09"}, "bader_charges_e": {"H1": -0.02, "C2": 0.06}}, {"state": "HF", "formula": "HF", "bonded_neighbours_Å": {"H1": "F2 0.92"}, "bader_charges_e": {"H1": 0.72, "F2": -0.72}}, {"state": "the surface without its Sn atom and 4 F", "formula": "Sn₄₇O₈₄F₂₀", "other_starts_relaxed_by_dft_lie_higher_by_eV": [0.21, 0.46], "bonded_neighbours_Å": {"O109": "Sn85 1.97, Sn90 1.98", "O121": "Sn135 1.94, Sn143 1.95", "O131": "Sn136 1.94, Sn143 1.95", "O123": "Sn139 1.95, Sn133 1.95", "O127": "Sn139 1.95, Sn134 1.95", "Sn139": "O123 1.95, O127 1.95, O110 2.01, O126 2.16, O129 2.16", "Sn143": "O131 1.95, O121 1.95, O111 2.01, O122 2.11, O132 2.11", "Sn133": "O123 1.95, O128 2.04, O117 2.05, O115 2.06, F144 2.09, F149 2.15"}, "gap_eV": {"r²SCAN+rVV10": 1.68, "HSE06-D3(BJ)": 2.74}, "dipole_e_Å": 1.01, "positions_Å": "O109 7.17 0.92 16.01; O121 9.44 0.78 18.42; O123 6.51 -1.29 18.44; O127 4.86 1.07 18.44; O131 7.81 3.11 18.42; Sn133 7.75 -2.73 18.02; Sn139 4.66 -0.83 18.03; Sn143 9.67 2.67 18.02"}, {"state": "SnF(C₂H₅)₃", "formula": "SnC₆H₁₅F", "bonded_neighbours_Å": {"Sn1": "F2 1.96, C10 2.15, C17 2.15, C3 2.15"}, "bader_charges_e": {"Sn1": 1.77, "F2": -0.76, "C3": -0.34, "C10": -0.34, "C17": -0.34}, "homo_lumo_gap_eV": {"r²SCAN+rVV10": 5.87, "HSE06-D3(BJ)": 6.28}, "positions_Å": "Sn1 9.72 9.53 8.51; F2 9.47 8.45 10.12; C3 9.40 8.05 6.98; C4 10.37 6.88 7.13; H5 9.49 8.52 6.00; H6 8.37 7.72 7.08; H7 11.41 7.19 6.98; H8 10.16 6.09 6.40; H9 10.30 6.44 8.12; C10 8.18 11.01 8.76; C11 6.80 10.36 8.87; H12 8.22 11.72 7.93; H13 8.42 11.57 9.67; H14 6.77 9.63 9.69; H15 6.53 9.83 7.96; H16 6.02 11.10 9.07; C17 11.75 10.21 8.79; C18 11.91 10.96 10.11; H19 12.04 10.83 7.94; H20 12.38 9.32 8.76; H21 11.59 10.34 10.95; H22 11.32 11.87 10.13; H23 12.95 11.24 10.29"}, {"state": "SnF₄", "formula": "SnF₄", "bonded_neighbours_Å": {"Sn1": "F5 1.88, F4 1.88, F2 1.88, F3 1.88"}, "bader_charges_e": {"Sn1": 2.72, "F5": -0.68}}, {"state": "Zn(C₂H₅)₂", "formula": "ZnC₄H₁₀", "bonded_neighbours_Å": {"Zn1": "C2 1.93, C9 1.93"}, "bader_charges_e": {"Zn1": 0.78, "C9": -0.31}}, {"state": "ZnF(C₂H₅)", "formula": "ZnC₂H₅F", "bonded_neighbours_Å": {"Zn1": "F2 1.74, C3 1.90"}, "bader_charges_e": {"Zn1": 0.99, "F2": -0.72, "C3": -0.27}}]}, "run_times": ["r²SCAN+rVV10 relaxation in our DFT code, with the learned potential PET-MAD choosing the steps, 19 runs (151 to 174 atoms): 72 to 508 s each on 16 vCPUs (AMD EPYC, AMD EPYC 9755, Intel Xeon).", "r²SCAN+rVV10 single point in our DFT code, with a search for lower electronic states, 19 runs (151 to 174 atoms): 98 to 376 s each on 16 vCPUs (AMD EPYC, AMD EPYC 9755, Intel Xeon, Intel Xeon 6975P-C).", "search for low forms with the learned potential PET-MAD and D3(BJ), 9 runs (151 to 174 atoms): 2,344 to 5,956 s each on 16 vCPUs (AMD EPYC, Intel Xeon).", "search for low forms with the learned potential PET-MAD and D3(BJ) (156 atoms): 2,001 s on 32 vCPUs (Intel Xeon).", "rev-vdW-DF2 single point in our DFT code, with a search for lower electronic states, 5 runs (151 to 174 atoms): 67 to 197 s each on 16 vCPUs (AMD EPYC, AMD EPYC 9755, Intel Xeon).", "RPBE single point in our DFT code, with a search for lower electronic states, 5 runs (151 to 174 atoms): 55 to 172 s each on 16 vCPUs (AMD EPYC, AMD EPYC 9755, Intel Xeon).", "HSE06-D3(BJ) single point in our DFT code, with a search for lower electronic states (156 atoms): 15 s on one H200.", "ωB97M-V single point in our DFT code, with a search for lower electronic states (156 atoms): 35 s on one H200.", "HSE06-D3(BJ) single point in our DFT code, with a search for lower electronic states, 2 runs (168 to 174 atoms): 21 to 25 s each on one H100.", "ωB97M-V single point in our DFT code, with a search for lower electronic states, 2 runs (168 to 174 atoms): 44 to 46 s each on one H100.", "search for a molecule's low forms with the learned potential OrbMol-v2, 6 runs (2 to 23 atoms): 11 to 60 s each on 8 vCPUs (AMD EPYC, Intel Xeon).", "r²SCAN+rVV10 relaxation of a molecule in our DFT code, with the learned potential OrbMol-v2 choosing the steps, 6 runs (2 to 23 atoms): 12 to 81 s each on 16 vCPUs (AMD EPYC, Intel Xeon).", "r²SCAN+rVV10 single point of a molecule in our DFT code, with a search for lower electronic states, 5 runs (2 to 15 atoms): 32 to 51 s each on 8 vCPUs (AMD EPYC).", "rev-vdW-DF2 single point of a molecule in our DFT code, with a search for lower electronic states, 5 runs (2 to 15 atoms): 18 to 36 s each on 8 vCPUs (AMD EPYC).", "RPBE single point of a molecule in our DFT code, with a search for lower electronic states, 5 runs (2 to 15 atoms): 9 to 18 s each on 8 vCPUs (AMD EPYC).", "HSE06-D3(BJ) single point of a molecule in our DFT code, with a search for lower electronic states, 2 runs (2 to 8 atoms): 19 to 24 s each on 8 vCPUs (AMD EPYC).", "ωB97M-V single point of a molecule in our DFT code, with a search for lower electronic states, 2 runs (2 to 8 atoms): 65 to 66 s each on 8 vCPUs (AMD EPYC).", "HSE06-D3(BJ) single point in our DFT code, with a search for lower electronic states, 2 runs (151 atoms): 732 to 964 s each on 16 vCPUs (AMD EPYC, Intel Xeon).", "ωB97M-V single point in our DFT code, with a search for lower electronic states, 2 runs (151 atoms): 1,204 to 1,850 s each on 16 vCPUs (AMD EPYC, Intel Xeon).", "r²SCAN+rVV10 single point of a molecule in our DFT code, with a search for lower electronic states (23 atoms): 59 s on 16 vCPUs (AMD EPYC).", "rev-vdW-DF2 single point of a molecule in our DFT code, with a search for lower electronic states (23 atoms): 34 s on 16 vCPUs (Intel Xeon 6975P-C).", "RPBE single point of a molecule in our DFT code, with a search for lower electronic states (23 atoms): 19 s on 16 vCPUs (AMD EPYC).", "HSE06-D3(BJ) single point of a molecule in our DFT code, with a search for lower electronic states (23 atoms): 11 s on one H100.", "ωB97M-V single point of a molecule in our DFT code, with a search for lower electronic states (23 atoms): 22 s on one H100.", "HSE06-D3(BJ) single point of a molecule in our DFT code, with a search for lower electronic states, 3 runs (5 to 15 atoms): 10 to 13 s each on one H200.", "ωB97M-V single point of a molecule in our DFT code, with a search for lower electronic states, 3 runs (5 to 15 atoms): 13 to 20 s each on one H200."]}